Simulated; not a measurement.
{"formula": "Rb2CdCl4", "space_group": "I4/mmm", "property": "point defect", "of": {"defect": "Tm on Cd's site"}, "method": {"name": "r²SCAN+rVV10 supercell at one k-point, searched from several starting structures in PBEsol, corrected for its size, and set against HSE06's band edges, with the 4f electrons of Tm held in the core, as many as Tm³⁺ has", "program": "VASP 6.6.1, with our DFT code for the band edges and the permittivity, and pydefect 0.10.1 for the correction", "known_error": "This sort of defect wasn't checked systematically, but donors' levels deeper than 0.1 eV were 0.4 eV from measured ones on average, and anion vacancies' 0.6 eV; any level at which the 4f shell of Tm gains or loses an electron is missing, and so is any charge that needs one; formation energies were 0.5 eV off for Schottky and Frenkel pairs, nearly all in halides, and a like calculation of neutral oxygen vacancies was 0.8 eV off."}, "notes": ["Charges from +1 to −1 were calculated, in a supercell of 56 atoms whose images lie 10.3 Å apart. There, at one mean-value k-point, away from Γ, VASP relaxed nine defect structures with PBEsol, and then, with r²SCAN+rVV10, the best at each charge that the defect held. A relaxation stops, often at its first step in the second functional, once it is predicted to gain under 4 meV more in the first or 8 meV in the second, and that gain is counted. One that runs out of steps may have up to 50 meV left. The size correction (after Kumagai and Oba) uses a static permittivity of 5.1 to 11.2 by axis.", "The remaining notes are on the crystal's structure and ground state.", "The gap of a halide in r²SCAN+rVV10 is typically 25 to 35% too narrow, by our tests."], "caution": "Some of these results are doubtful; see the notes after them.", "values": {"host_band_gap_eV": 4.58, "stable_charges": [1, 0], "further_charges_may_be_stable": true, "transition_levels": [{"charges": "+1/0", "above_valence_band_eV": null, "below_conduction_band_eV": null}], "formation_energy_with_fermi_level_at_valence_band_top_eV": {"+1": -2.73, "0": null}, "formation_energy_with_fermi_level_in_mid_gap_eV": -0.44, "growth_for_these_energies": {"favours_the_defect": "most", "chemical_potentials_from_elements_at_0_K_eV": {"Tm": -4.66, "Cd": 0.0}, "in_equilibrium_with": ["the phases into which the crystal would decompose, in its place", "elemental Cd", "solid Rb₄CdCl₆ from the Materials Project", "solid RbCdCl₃ from the Materials Project", "solid Rb₃TmCl₆ from the Materials Project"]}, "unpaired_electrons_outside_4f_shells": {"+1": 0, "0": 1}}, "structure": {"cell": {"a": 5.17, "c": 16.116}, "sites": [["Rb", "4e", 0, 0, 0.3605], ["Cd", "2a", 0, 0, 0], ["Cl", "4c", 0, 0.5, 0], ["Cl", "4e", 0, 0, 0.1613]], "relaxed_in": "r²SCAN+rVV10", "starting_structure": "a calculated one from the Materials Project"}, "ground_state": {"method": "r²SCAN+rVV10", "program": "our DFT code", "energy_above_hull_meV_per_atom": 16, "magnetic_order": "none"}, "notes_on_the_results": {"notes": ["Aligned by the mean electrostatic potential, HSE06's valence-band top lies 0.51 eV below r²SCAN+rVV10's, and its conduction-band bottom 0.25 eV above r²SCAN+rVV10's, whose gap is 3.82 eV with the supercell's settings. Unless it is said below, a deep level stays put while those edges move, so its depth changes by that edge's shift.", "It isn't known whether the defect can turn negative.", "At a charge of +1, it has 6 Cl at 2.55 Å, where Cd had 6 Cl at 2.59 Å. At a charge of 0 the defect has the localised electron. 38% of its orbital is on one Cd, with 21% in all on two more Cd, up to 5.2 Å away. The first Cd's 6 bonds to Cl, of 2.59 Å, lengthen by between 0.07 and 0.22 Å. Farther out, six Cl at 5.79 to 7.71 Å move most, by 0.40 to 0.49 Å.", "The competing phases have Tm only as trivalent, so a real phase with another valence could raise the defect's least cost. These energies put the crystal 16 meV per atom above its competing phases of other formulas, which is within the functional's error, so it is taken as level with them, which narrows the chemical potentials' range or fixes them.", "The following capture's numbers are only for information, and aren't settled, since the energy of one of its two charges isn't. At a charge of 0 the defect can capture a hole from the valence-band top, which frees 4.02 eV. The atoms then move, by 9.7 amu^½ Å in mass-weighted distance, and give 0.99 eV to phonons, so the emission peaks at 3.04 eV. Of that relaxation, 0.41 eV is the correction for the cell's size, mostly for the ions' polarisation beyond it. The motion and its forces are only those within the cell. By the forces that set off that motion, the phonons' mean energy is 27 meV, and so the Huang–Rhys factor is 37. That makes the band 0.38 eV wide at half its height in the cold, and 0.56 eV at 300 K. The two states' parabolas cross 2.3 eV up, which is the classical barrier to capture without light. Any error in HSE06's gap passes into these energies.", "The 4f electrons of Tm are held in the core, so any band edge, level or trapping that they would bring is left out. At a charge of −1 the extra electrons spread widely from each of the search's usual starting structures that settled in PBEsol, whose conduction band lies too low. So three distorted starting structures were relaxed again at a k-point where that band lies 0.92 eV higher. None gave a settled structure with those electrons localised in the gap. A DX centre isn't ruled out.", "At a charge of 0 the electron is loosely trapped. In our tests such ones came out up to 1.1 eV deeper than in HSE06, so that charge's energy and levels aren't settled.", "These numbers aren't settled, and are only for information. With the Fermi level at the valence-band top, the formation energy came out at 1.29 eV at a charge of 0. A localised carrier's energy is from an orbital of the distorted cell without it, and moves with its band edge from r²SCAN to HSE06. Counted from the valence-band top, the runs put the level (+1/0) at 4.02 eV.", "Cl₂ is taken as no richer than at 1000 K and 1 bar, and all else is at 0 K. With the Fermi level less than 2.73 eV above the valence-band top its energy is below zero, so it would form until it had pushed the Fermi level back.", "Only the nearest neighbours are listed, so longer bonds may be left out. HSE06 often makes so wide a gap too narrow, by a few tenths of an eV or, in the widest, by over 2 eV, so levels may lie further from one edge or both than is given, and one just inside the true gap may be missed. The edges' error also passes into the formation energies of charged states, and of those with a shallow or localised carrier.", "The remaining notes are on the crystal's structure and ground state.", "Learned potentials relaxed some other structures of this formula and put them higher, and DFT didn't calculate them, so one may still be lower."]}, "run_times": {"this_property": ["Our DFT code, r²SCAN single point, 2 runs (7 atoms): 6 s (75 k-points) and 11 s (200 k-points) on 4 vCPUs (AMD EPYC).", "Our DFT code, r²SCAN single point with band energies, 2 runs (7 atoms, 75 k-points): 8 s (bands at 14 k-points) and 11 s (bands at 50 k-points) on 4 vCPUs (AMD EPYC).", "Our DFT code, HSE06 single point with band energies (7 atoms, 32 k-points, bands at 2 k-points): 21 s on 16 vCPUs (AMD EPYC).", "Our DFT code, r²SCAN single point with band energies (7 atoms, 147 k-points, bands at 4 k-points): 11 s on 4 vCPUs (AMD EPYC).", "Our DFT code, r²SCAN DFPT Γ-point phonons, permittivity and Born charges with their ground state (7 atoms, 75 k-points, further k-points of its own for the field's response): 26 s on 16 vCPUs (AMD EPYC).", "pydefect, finite-size charge corrections, 14 runs: 2 to 4 s each on 4 vCPUs (AMD EPYC), summing to 33 s.", "Its runs, timed or not, include those on the perfect crystal, and any on an element, but not those behind its hull of competing phases."]}}